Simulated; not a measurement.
{"formula": "PdSnSe4", "space_group": "C2/m", "property": "band gap under pressure", "method": {"name": "r²SCAN+rVV10, from cells of slightly less and more volume with the shape and atoms relaxed, at 0 K", "program": "dft", "known_error": "In our tests of r²SCAN on nine mostly stiff crystals without moments, the gap's dE/d ln V was on average 1.0 eV from the measured one and its dE/dP 7 meV per GPa, though a soft crystal's error per GPa can be many times that."}, "notes": ["Its molecules, chains or layers are only weakly bound to one another, so the modulus, and any slope per GPa, is rough.", "The slopes leave out spin–orbit coupling, which can change them."], "caution": "The crystal's structure or ground state is in some doubt; see the notes after the results.", "structure": {"cell": {"a": 11.631, "b": 3.782, "c": 6.48, "beta": 100.63}, "sites": [["Pd", "2a", 0, 0, 0], ["Sn", "2d", 0, 0.5, 0.5], ["Se", "4i", 0.1317, 0, 0.3571], ["Se", "4i", 0.3784, 0, 0.1062]], "relaxed_in": "r²SCAN+rVV10", "starting_structure": "a calculated one from the Open Quantum Materials Database"}, "values": {"gap_slope_with_pressure_meV_per_GPa": -101, "gap_slope_with_log_volume_eV": 3.78, "least_direct_gap_slope_with_log_volume_eV": 5.09, "hydrostatic_bulk_modulus_GPa": 37.3}, "ground_state": {"method": "r²SCAN+rVV10", "program": "dft", "energy_above_hull_meV_per_atom": 0, "band_gap_eV": 0.13, "band_gap_with_spin_orbit_eV": 0.08, "magnetic_order": "none"}, "notes_on_the_results": {"notes": ["With 1% less and more volume (steps of 0.01 in ln V), and the shape and atoms relaxed, the pressure changes by +0.39 and −0.36 GPa, which is a bulk modulus of 37.3 GPa. Each 1% of volume changes a by 0.71%, b by 0.12% and c by 0.14%, and the angles too.", "The r²SCAN+rVV10 gap changes by −38 meV when squeezed and by +38 meV when stretched, so dE/d ln V is 3.78 eV and dE/dP is −101.4 meV per GPa.", "The least direct gap changes by −51 meV when squeezed and by +51 meV when stretched, so its dE/d ln V is 5.09 eV and its dE/dP is −136.6 meV per GPa.", "The remaining notes are on the crystal's structure and ground state.", "The crystal's relaxation began in space group P-1 with 6 atoms in the primitive cell, and ended within 0.03 Å of the higher symmetry of space group C2/m.", "In r²SCAN+rVV10, a gap as narrow as this crystal's is often half the real one, or less."]}, "run_times": {"this_property": ["r²SCAN+rVV10 relaxation in a fixed cell, 9 runs (6 atoms, 300 k-points): from 14 s (1 step) to 28 s (4 steps) on 16 vCPUs (AMD EPYC), summing to 3.0 min.", "r²SCAN+rVV10 single point with band energies, 3 runs (6 atoms, 160 k-points): from 12 s (bands at 492 k-points) to 12 s (bands at 471 k-points) on 16 vCPUs (AMD EPYC), summing to 36 s.", "Together these used 58 vCPU-minutes."]}}